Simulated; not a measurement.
{"formula": "Rb2AcNp2O7", "space_group": "P2_1", "property": "orbital make-up of the electronic states", "method": {"name": "r²SCAN+U (U = 1 eV on Np), with Löwdin's projections of the states", "program": "dft", "known_error": "We haven't tested it with a U on an f shell, and without a U another choice of orbitals often changes a share by 10 to 60% of itself, and typically moves a centre by 0.1 eV, or by 0.3 for an early metal's d and 0.7 for a metal's p."}, "notes": ["The DFT code projects the states on free atoms' orbitals, made orthogonal by Löwdin's method, and our own script averages over energy, so counts and shares are approximate.", "A shell's centre is the mean energy of the middle 80% of its filled states, over all its element's atoms, and its marks are the means around their 10% and 90% points. Its count includes its share of the bonds, so a formally empty shell has one too.", "What a shell has below the lowest energy that is counted, as in the 2s bands of N, O and F, is left out, so its count can be short.", "Energies are from the valence-band top, and states are counted down to −12 eV, or −17 for Rb 4p. A shell may have gaps between its marks, so its centre is a mean and needn't be a level. Weight in a distant band can pull a mark far out, and the centre too.", "The U lowers the filled states of the shell that it acts on and raises the empty ones, so these figures depend on its size.", "In reality the 5f states of Np are much changed by spin–orbit coupling and by correlation, which are left out, so their figures are only a rough guide.", "The shares of the highest filled and the lowest empty state are means over any states that are degenerate with them. Those within 0.3 eV can differ, since a flatter band nearby can outweigh that state.", "The rest of the states lies in shells that aren't named, such as most elements' outer s, or in no orbital, as between the atoms. Most metals' empty p shells aren't projected on, so their neighbours' counts and shares take in part of that weight.", "The d shells of Ac and Np are wide enough to take in part of the neighbours' states, so their weight in the filled states can be too high.", "The f shell of Ac is empty in the free atom, so its count is mixed in from other states, and its weight in the filled states depends much on the projection.", "These states are calculated without spin–orbit coupling, which would split Rb 4p.", "The remaining notes are on the crystal's structure and ground state.", "The ground state's moments on neptunium are the spins alone, without the orbital moments that spin–orbit coupling brings. The real moments on neptunium, and their order, may be quite different, or they may vanish.", "With spin–orbit coupling a gap in r²SCAN+U is usually too narrow, so it needn't be nearer the real one than the gap without.", "r²SCAN+U can choose the wrong magnetic order, or give one to a crystal that really has none.", "With a U, an order of the f orbitals can distort a crystal far more than it really does."], "caution": "The crystal's structure or ground state is in some doubt; see the notes after the results.", "structure": {"cell": {"a": 6.138, "b": 6.159, "c": 12.004, "beta": 104.66}, "sites": [["Rb", "2a", 0.0462, 0, 0.1072], ["Rb", "2a", 0.4447, 0.0002, 0.8909], ["Ac", "2a", 0.2605, 0.0373, 0.5001], ["Np", "2a", 0.1479, 0.5013, 0.3142], ["Np", "2a", 0.3471, 0.5028, 0.6964], ["O", "2a", 0.031, 0.689, 0.6861], ["O", "2a", 0.096, 0.5124, 0.1469], ["O", "2a", 0.1534, 0.1887, 0.6852], ["O", "2a", 0.1693, 0.4797, 0.4918], ["O", "2a", 0.4001, 0.7765, 0.3643], ["O", "2a", 0.4567, 0.2823, 0.3637], ["O", "2a", 0.4719, 0.5099, 0.8704]], "relaxed_in": "r²SCAN+U (U = 1 eV on Np)", "starting_structure": "a calculated one from the Alexandria database"}, "values": {"filled_shells": {"Rb 4p": {"electrons_per_atom": 5.9, "centre_eV": -10.94, "lower_mark_eV": -11.2, "upper_mark_eV": -10.7}, "Ac 6d": {"electrons_per_atom": 1.0, "centre_eV": -3.82, "lower_mark_eV": -4.9, "upper_mark_eV": -2.4}, "Ac 5f": {"electrons_per_atom": 0.4, "centre_eV": -3.22, "lower_mark_eV": -4.6, "upper_mark_eV": -1.9}, "Np 6d": {"electrons_per_atom": 1.5, "centre_eV": -3.97, "lower_mark_eV": -5.0, "upper_mark_eV": -2.4}, "Np 5f": {"electrons_per_atom": 3.7, "centre_eV": -1.45, "lower_mark_eV": -3.5, "upper_mark_eV": 0.0}, "O 2p": {"electrons_per_atom": 4.7, "centre_eV": -3.13, "lower_mark_eV": -4.6, "upper_mark_eV": -1.8}}, "shares_within_0.3_eV_of_the_valence_band_top_percent": {"Np 5f": 79, "O 2p": 17, "Np 6d": 2, "Ac 6d": 1, "the rest": 1}, "shares_within_0.3_eV_of_the_conduction_band_bottom_percent": {"Np 5f": 85, "O 2p": 10, "Np 6d": 2, "Ac 6d": 1, "the rest": 2}, "shares_of_the_highest_filled_state_percent": {"Np 5f": 74, "O 2p": 22, "Np 6d": 2, "Ac 6d": 1, "the rest": 1}, "shares_of_the_lowest_empty_state_percent": {"Np 5f": 86, "O 2p": 9, "Np 6d": 2, "Ac 6d": 1, "the rest": 2}}, "ground_state": {"method": "r²SCAN+U", "program": "dft", "energy_above_hull_meV_per_atom": 11, "magnetic_order": "antiferromagnetic", "kind_of_order_is_decided_in_this_method": false}, "notes_on_the_results": {"notes": ["The highest energy at which Rb 4p holds most of the states is −10.63 eV, and the next band begins 5.35 eV above that.", "The remaining notes are on the crystal's structure and ground state.", "The crystal's relaxation began in space group I4/mmm with 12 atoms in the primitive cell, and didn't keep that symmetry.", "The magnetic order is undecided, since the lowest states are too close to rank with confidence.", "The gap depends on the order: in r²SCAN+U and on the same k-points, another state, with a net moment of 5.0 μB per formula unit, has a gap that is 0.09 eV narrower.", "Against the structure on which the magnetic orders were first compared, the lowest one's relaxation shifts atoms by up to 0.49 Å.", "The electrons with a U may settle in several states, and this is the lowest that a search found in this cell."]}, "run_times": {"this_property": ["r²SCAN+U single point with density of states (48 atoms, 36 k-points, 225-point k-mesh for the density of states, spin-polarised): 64 min on 16 vCPUs (Intel Xeon)."]}}